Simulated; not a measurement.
{"formula": "AmCmV2O8", "space_group": "I-4m2", "property": "relaxed structure and formation energy", "method": {"name": "r²SCAN", "program": "dft", "known_error": "On compounds of Pa to Cm in our tests, with or without rVV10, it missed over 50 measured formation enthalpies by 0.07 to 0.08 eV per atom and 147 volumes by 2.2% on average."}, "notes": ["DFT took every step of the relaxation. No distortion of lower symmetry was looked for, except any that an order of spins or orbitals brings, so the crystal may be unstable against one.", "The values with spin–orbit coupling rest on a further run, with no atom moved and the spins started along c. All the others leave it out. With Pa to Cm we haven't tested the coupling's effect on the formation energy against measurement, and it can differ much between functionals and between programs.", "The hull is built from a list of measured and predicted phases of these elements, in the same method. Most of those were relaxed by a learned potential and then loosely by DFT, which in a few left the potential's cell as it was.", "In our tests the cohesive energies of 22 transition metals missed by 0.4 eV per atom on average, and a compound carries its elements' errors in proportion.", "In our tests the cohesive energies of Th to Cm missed by up to 1 eV per atom.", "The density takes Am's mass number as 243.", "The density takes Cm's mass number as 247.", "A label such as V1 counts that element's sites, in the structure's order.", "Our list of phases has no other structure of this formula, so none was compared.", "Nearly all the compounds of Am and Cm from which the hull is built are copies of like elements' compounds, so a missing competing phase is likelier than usual.", "A partly filled 5f shell has several states in r²SCAN, and a calculation can end in one that is up to 0.1 eV per atom above the lowest, with another gap and another ranking of the magnetic orders. In our tests against measurement, r²SCAN bound trivalent americium too weakly, by about 0.8 eV for each Am atom, and tetravalent by 0.4. So it can make americium divalent where it really isn't.", "The moments on americium are the spins alone, without the orbital moment. In trivalent americium, the usual kind, the orbital moment cancels the spin, so americium may really have no moment.", "Its band edges weren't searched for again with spin–orbit coupling, so its gap with that may be too wide. Its two gaps alone don't show whether spin–orbit coupling has inverted the bands.", "With spin–orbit coupling a gap in r²SCAN is usually too narrow, unless the bands are inverted, so it needn't be nearer the real one than the gap without.", "r²SCAN can choose the wrong magnetic order, or give one to a crystal that really has none."], "values": {"formation_energy_eV_per_atom": -3.09, "energy_above_hull_meV_per_atom": 1, "cohesive_energy_eV_per_atom": 6.27, "band_gap_eV": 0.7, "gap_is_direct": true, "least_direct_gap_eV": 0.7, "density_g_per_cm3": 6.99, "volume_Å3_per_atom": 14.26, "magnetic_order": "antiferromagnetic", "kind_of_order_is_decided_in_this_method": true, "net_moment_μB_per_formula_unit": 0.0, "formation_energy_with_spin_orbit_eV_per_atom": -3.097, "band_gap_with_spin_orbit_eV": 0.43, "dimensions_of_bonding": 3, "is_polar": false, "nearest_neighbours_Å": {"V–O": 1.71, "Am–O": 2.39, "Cm–O": 2.39}, "neighbours": {"Am": "8 O (4 at 2.39 and 4 at 2.50 Å) [distorted AmO₈ triangular dodecahedron]", "Cm": "8 O (4 at 2.39 and 4 at 2.50 Å) [distorted CmO₈ triangular dodecahedron]", "V1": "4 O at 1.71 Å [VO₄ tetrahedron, angles 101 to 114°]", "V2": "4 O at 1.71 Å [VO₄ tetrahedron, angles 101 to 114°]", "O1": "1 V at 1.71 Å, 1 Cm at 2.39 Å and 1 Am at 2.50 Å", "O2": "1 V at 1.71 Å, 1 Am at 2.39 Å and 1 Cm at 2.50 Å"}, "shortest_distances_of_other_pairs_Å": {"Am–V": 3.21, "Cm–V": 3.21, "Am–Cm": 3.99, "V–V": 3.99}, "lowest_mixture_of_other_formulas": [{"formula": "Am3CmV4O16", "space_group": "C222", "share_of_atoms": 0.5, "formation_energy_eV_per_atom": -3.051, "structure_is_by_analogy": true}, {"formula": "AmCm3V4O16", "space_group": "C222", "share_of_atoms": 0.5, "formation_energy_eV_per_atom": -3.132, "structure_is_by_analogy": true}], "energy_above_that_mixture_meV_per_atom": 1}, "structure": {"cell": {"a": 7.303, "c": 6.416}, "sites": [["Am", "2a", 0, 0, 0], ["Cm", "2c", 0, 0.5, 0.25], ["V", "2b", 0, 0, 0.5], ["V", "2d", 0, 0.5, 0.75], ["O", "8i", 0.1811, 0, 0.6691], ["O", "8i", 0.319, 0, 0.0801]], "relaxed_in": "r²SCAN", "before_relaxation": {"source": "a guess, made by putting other elements into another crystal's structure, with its cell estimated from like compounds, by learned potentials and a fit to DFT's volumes", "space_group": "I-4m2", "cell": {"a": 7.334, "c": 6.442}, "sites": [["Am", "2a", 0, 0, 0], ["Cm", "2c", 0, 0.5, 0.25], ["V", "2b", 0, 0, 0.5], ["V", "2d", 0, 0.5, 0.75], ["O", "8i", 0.1831, 0, 0.673], ["O", "8i", 0.3182, 0, 0.0758]]}}, "notes_on_the_results": {"notes": ["Through its 8 O, Am shares edges with 4 Cm and 2 V, and corners with 4 V. Through its 8 O, Cm shares edges with 4 Am and 2 V, and corners with 4 V. Through its 4 O, V1 shares edges with 2 Am, and corners with 4 Cm. Through its 4 O, V2 shares edges with 2 Cm, and corners with 4 Am.", "The formation energy is relative to distorted double hcp Am (antiferromagnetic in r²SCAN, unlike the real metal), antiferromagnetic distorted double hcp Cm, bcc V and O₂ molecules.", "The relaxed crystal is itself among the listed phases, one built by analogy with a form of GdYV₂O₈.", "Americium and curium have no stable isotopes, so this crystal is radioactive.", "Its gap is called direct or indirect in the zone of the magnetic cell, which is 4 times as large as the crystal's primitive cell and folds its bands. r²SCAN puts the filled 5f levels of americium too high and the empty ones too low, so the real gap may be much wider than r²SCAN's, as it was by 1.5 to 2 eV in our tests of three dioxides."]}, "run_times": {"relaxation_and_ground_state": ["r²SCAN single point, 18 runs (12 atoms, spin-polarised): from 42 s (45 k-points) to 2.4 min (6×6×6 k-mesh) on 4 vCPUs (Intel Xeon), summing to 23 min.", "r²SCAN single point, 11 runs (spin-polarised): from 48 s (12 atoms, 8×8×8 k-mesh) to 12 min (48 atoms, 4×4×4 k-mesh) on 16 vCPUs, summing to 49 min.", "r²SCAN relaxation, 5 runs (spin-polarised): from 2.0 min (12 atoms, 108 k-points, 11 steps) to 19 min (48 atoms, 32 k-points, 8 steps) on 16 vCPUs (Intel Xeon), summing to 40 min.", "r²SCAN single point with band energies, 3 runs (48 atoms, spin-polarised): from 4.2 min (16 k-points, bands at 13 k-points) to 16 min (4×4×4 k-mesh, bands at 55 k-points) on 16 vCPUs (Intel Xeon), summing to 32 min.", "r²SCAN+SOC single point with band energies (48 atoms, 16 k-points, bands at 13 k-points): 16 min on 16 vCPUs (AMD EPYC).", "Together these used 38 vCPU-hours."]}}